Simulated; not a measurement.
{"film": "amorphous In–Zn oxide (In:Zn = 1:2)", "defect": "an oxygen vacancy", "method": "Plane-wave PAW DFT in VASP 6.6.1, with the potentials In_d, Ga_d_GW, Zn, O and H, at 450 eV, in a periodic amorphous cell of about 72 metal atoms, made self-consistent at the one k-point (¼, ¼, ¼). Each run begins with a rough one in PBEsol, which in a charged cell gives a BRMIX warning, as it starts from neutral atoms. Every run is a single point at a structure that r²SCAN relaxed in our DFT code, in a cell that a learned potential had quenched. A defect's structure is a minimum from a search about one site. It needn't be the lowest there, nor its charge the stable one. The cell has one defect for about 100 O, and a uniform background cancels any charge. Its O are matched to the perfect film's by the least movement, which also names any vacant site, and a distance from the defect is from the nearest of that site and its H. r²SCAN and LAK are meta-GGAs, and HSE06 is a screened hybrid. A quadrupole coupling, as NMR sees it, is C_Q = eQV_zz/h, where V_zz is the largest principal value in size of the electric field gradient at the nucleus, with the atoms at rest and no spin. η is that tensor's asymmetry, from 0 to 1, and near 1 the sign of C_Q means little. Q is 2.85783 for ²H, −25.58 for ¹⁷O, 772 for ¹¹⁵In, 107 for ⁷¹Ga and 122 for ⁶⁷Zn, in mb (Pyykkö, Mol. Phys. 116, 1328, 2018), the last good to 8%. The cores are frozen, so their polarisation is left out. The atoms described are any H, any hydroxyl's O, the nearest metal to any H on metal and, where electrons are trapped, the nearby metal or pair of metals whose spheres gain most s electrons in r²SCAN. Beside an H, those must also match the metals that hold the electrons in our DFT code. If that leaves no O or no metal, the most changed one is added, which is that within 4 Å whose 1s level the defect moves most, up or down. In, Ga and Zn count as bonded to O within 2.65, 2.35 and 2.5 Å, and to H within 2.45, 2.2 and 2.25, and H to O within 1.3. Sites with no such form, which can be most of them, give no value. Two sites that lead to one form count once, and a quantity is over those that have it in all its methods.", "film's_making": "The film is modelled by 7 cubic, periodic and stoichiometric cells of 156 atoms, with no surface and no hydrogen of their own. A learned potential cooled each from a melt, at 10 K/ps from 1,900 to 700 K, at no pressure. 1 more of this film's cells was dropped for beginning to crystallise. r²SCAN relaxed the cells to zero pressure, though a cube keeps a shear stress of about 1 GPa, and aged them: it put a vacancy (neutral, and +2) or a proton at each O, or a hydride beside each metal atom, relaxed, undid that and relaxed again, and kept any form that was over 0.04 eV lower with no O–O or metal–metal bond. A wider search can still find lower ones. A sputtered or ALD film isn't made so, and its structure may differ.", "known_errors": "Against PySCF's r²SCAN with all electrons in 11 small molecules, the gradients at In, Ga and Zn were on average 10 to 12% too small with the usual potentials, and 2 to 4% with semicore ones, which free the next s and p shells. With either they were about 4% too small at O, and 3% too large at H. In four cells of amorphous InGaZnO₄, semicore potentials raised In's by 10%, Ga's by 9% and Zn's by 4%. No value here is corrected for that. In five defects' cells with the usual potentials, a cutoff of 600 eV or four k-points moved an element's in r²SCAN by under 1% on average. No larger cell was tried, and no second code has repeated a film.", "lab_check": "Against seven measured couplings of Zn, Ga and O in crystalline oxides and hydroxides, r²SCAN's median miss was 20%, which misses our bar of 15%, LAK's 20% and HSE06's 18%. r²SCAN's were 20 to 26% too small at three Ga, 43% at the one Zn, and up to 17% too large at three O. With semicore potentials, which we tried afterwards, its median miss was 18%. We found none at In or H, or in a film.", "summary_of": "Quadrupole couplings", "density_g/cm³": 6.17, "cells": 7, "the size of ¹¹⁵In's C_Q at a metal with a share of the trapped electrons at charge 0, in MHz": {"values": 21, "how_many_of_those_are_of_a_form_that": {"is shallow in r²SCAN, and may ionise in a larger cell": 8, "leaves a lasting rearrangement of the film": 5, "relaxes to another structure in HSE06": 2, "lies over another that a wider search found at its site": 1}, "mean": {"r²SCAN": 232, "LAK": 242, "HSE06": 250}, "standard_deviation": {"r²SCAN": 105, "LAK": 103, "HSE06": 109}, "least": {"r²SCAN": 48, "LAK": 61, "HSE06": 56}, "most": {"r²SCAN": 459, "LAK": 469, "HSE06": 485}, "mean_by_the_atom's_neighbours,_or_for_a_hydroxyl's_H_by_its_O's": {"3 O (6 values)": {"r²SCAN": 298, "LAK": 309, "HSE06": 319}, "4 O (10 values)": {"r²SCAN": 237, "LAK": 246, "HSE06": 255}, "5 O (5 values)": {"r²SCAN": 144, "LAK": 152, "HSE06": 157}}}, "the size of ¹¹⁵In's C_Q at the most changed metal within 4 Å at charge +2, in MHz": {"values": 9, "how_many_of_those_are_of_a_form_that": {"leaves a lasting rearrangement of the film": 3, "relaxes to another structure in HSE06": 1, "lies over another that a wider search found at its site": 1}, "mean": {"r²SCAN": 246, "LAK": 244, "HSE06": 260}, "standard_deviation": {"r²SCAN": 68, "LAK": 67, "HSE06": 71}, "least": {"r²SCAN": 147, "LAK": 145, "HSE06": 156}, "most": {"r²SCAN": 351, "LAK": 346, "HSE06": 372}}, "the size of ¹⁷O's C_Q at the most changed O within 4 Å at charge +2, in MHz": {"values": 31, "how_many_of_those_are_of_a_form_that": {"leaves a lasting rearrangement of the film": 13, "relaxes to another structure in HSE06": 1, "lies over another that a wider search found at its site": 5}, "mean": {"r²SCAN": 3.15, "LAK": 2.99, "HSE06": 3.29}, "standard_deviation": {"r²SCAN": 1.16, "LAK": 1.06, "HSE06": 1.21}, "least": {"r²SCAN": 1.29, "LAK": 1.28, "HSE06": 1.35}, "most": {"r²SCAN": 5.54, "LAK": 5.13, "HSE06": 5.85}, "mean_by_the_atom's_neighbours,_or_for_a_hydroxyl's_H_by_its_O's": {"In2Zn (3 values)": {"r²SCAN": 3.93, "LAK": 3.64, "HSE06": 4.16}, "In2Zn2 (8 values)": {"r²SCAN": 2.86, "LAK": 2.73, "HSE06": 3.0}, "InZn3 (10 values)": {"r²SCAN": 2.83, "LAK": 2.68, "HSE06": 2.96}, "Zn4 (5 values)": {"r²SCAN": 2.98, "LAK": 2.88, "HSE06": 3.02}}}, "the size of ¹⁷O's C_Q at the most changed O within 4 Å at charge 0, in MHz": {"values": 26, "how_many_of_those_are_of_a_form_that": {"is shallow in r²SCAN, and may ionise in a larger cell": 8, "leaves a lasting rearrangement of the film": 5, "relaxes to another structure in HSE06": 2, "lies over another that a wider search found at its site": 1}, "mean": {"r²SCAN": 2.89, "LAK": 2.72, "HSE06": 3.03}, "standard_deviation": {"r²SCAN": 1.26, "LAK": 1.18, "HSE06": 1.3}, "least": {"r²SCAN": 1.22, "LAK": 1.09, "HSE06": 1.4}, "most": {"r²SCAN": 5.66, "LAK": 5.22, "HSE06": 5.87}, "mean_by_the_atom's_neighbours,_or_for_a_hydroxyl's_H_by_its_O's": {"In2Zn2 (8 values)": {"r²SCAN": 2.61, "LAK": 2.47, "HSE06": 2.74}, "InZn2 (3 values)": {"r²SCAN": 4.41, "LAK": 4.12, "HSE06": 4.59}, "InZn3 (9 values)": {"r²SCAN": 1.99, "LAK": 1.85, "HSE06": 2.1}}}, "the size of ⁶⁷Zn's C_Q at a metal with a share of the trapped electrons at charge 0, in MHz": {"values": 20, "how_many_of_those_are_of_a_form_that": {"is shallow in r²SCAN, and may ionise in a larger cell": 7, "relaxes to another structure in HSE06": 1, "leaves a lasting rearrangement of the film": 3}, "mean": {"r²SCAN": 20.7, "LAK": 21.1, "HSE06": 21.3}, "standard_deviation": {"r²SCAN": 11.1, "LAK": 11.5, "HSE06": 11.5}, "mean_by_the_atom's_neighbours,_or_for_a_hydroxyl's_H_by_its_O's": {"2 O (3 values)": {"r²SCAN": 41.2, "LAK": 42.2, "HSE06": 42.4}, "3 O (17 values)": {"r²SCAN": 17.0, "LAK": 17.4, "HSE06": 17.6}}}, "the size of ⁶⁷Zn's C_Q at the most changed metal within 4 Å at charge +2, in MHz": {"values": 22, "how_many_of_those_are_of_a_form_that": {"leaves a lasting rearrangement of the film": 10, "lies over another that a wider search found at its site": 4}, "mean": {"LAK": 45.6, "HSE06": 45.6}, "standard_deviation": {"r²SCAN": 12.4, "LAK": 12.6, "HSE06": 12.5}, "least": {"r²SCAN": 11.9, "LAK": 12.1, "HSE06": 12.1}, "most": {"r²SCAN": 55.5, "LAK": 56.4, "HSE06": 56.2}, "mean_by_the_atom's_neighbours,_or_for_a_hydroxyl's_H_by_its_O's": {"3 O (15 values)": {"r²SCAN": 51.1, "LAK": 51.9, "HSE06": 51.9}, "4 O (7 values)": {"r²SCAN": 31.5, "LAK": 32.1, "HSE06": 32.0}}}}